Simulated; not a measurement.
{"subject": "A step of wet etching: the Hf–N bond of Hf(NH₂)₃–NHHf(NH₂)₃, attacked in water by F⁻, with 3 further water molecules", "context": "The cluster is a free molecule that stands for one site of a nitrogen-rich nitride of Hf, with no lattice to hold it. A metal starts with at most four neighbours here, fewer than it has in many solids, and so may react far more easily than its film. Its levels include its uptake of water, which is taken to be fast, so they aren't like for like with a nonmetal's. It can take up only the case's own few waters, which it shares with any second metal, so it may still have too few. The etchant is met in ammonium fluoride and buffered HF. Clusters and etchants are crossed systematically, so this needn't be a workable etch, and one step's rate isn't a film's etch rate.", "cluster_smiles": "[NH2][Hf]([NH2])([NH2])[NH:2][Hf:1]([NH2])([NH2])[NH2]", "etchant_smiles": "[F-:3]", "numbered_atoms": "1 is the centre, 2 leaves it, and 3 or an atom like it attacks. Protons on N, O, S and halogens are free to move, so the names are of the starting forms.", "total_charge": -1, "method": {"search": "A learned potential (OrbMol-v2), with a correction for the solvent that we fitted to DFT, searched at random for the complexes, intermediates and saddles, with protons passing directly or by way of the other molecules. It kept only paths on which the named etchant breaks the named bond, though a water may bind the centre too, and which leave the cluster's other bonds whole. So an attack by another of the molecules, on another bond or on a capping group may be faster. It also left out structures with a further bridge to a metal, which can be much lower. Most of that search ran on a quicker network that we taught to copy the potential, which then refined the lowest. A second search tried more of the waters on each metal, and other ways of sharing them and their protons, at the minima and saddles of the likelier paths, and a third did so again at those that then seemed to decide the barrier. DFT converged those that seemed clearly lower, and ωB97M-V chose among them. B3LYP-D4 binds each of a metal's ligands about 10 kJ/mol more weakly than ωB97M-V. That, and its liking for H₃O⁺, were then allowed for in choosing those forms, the paths and the side wells. All structures are closed shells, so no path by way of radicals, or of the solid's own electrons and holes, was searched.", "structures_and_vibrations": "B3LYP-D4 in PySCF, in a C-PCM continuum of water with SMD's radii (but at least 2 Å for metals), then converged the lowest candidates, followed each saddle downhill to both its ends by relaxations in short steps, and gave the vibrations, by differences of its forces. Its basis is def2-SVP on H to F, and def2-TZVP on heavier atoms without the main groups' f functions, with diffuse functions on N, chalcogens and halogens. Every structure, vibration and energy here is from DFT or beyond. ", "energies": "Final energies are single points by PySCF, in the def2-TZVPD basis with density fitting, in SMD's continuum of water at 25 °C, with SMD18's radii for Br and I and at least 2 Å for each metal. Elements past Kr have def2's scalar-relativistic core potentials, and there is no other relativity, no spin–orbit coupling and no counterpoise correction. The second continuum is C-PCM, with 1.2 times the van der Waals radii (1.32 Å for H, and at least 2.4 Å for metals) and no surface tensions. The values in a vacuum are on the same structures. There most ions with two or more negative charges don't bind their last electrons, which only the basis holds in. CCSD(T) is a composite estimate of its basis limit in a vacuum, with ωB97M-V's solvation energy added: Hartree–Fock in quadruple zeta, MP2's correlation extrapolated from triple and quadruple zeta (both by PySCF), and Psi4's DLPNO-CCSD(T) less its local MP2 in triple zeta, with its normal cut-offs, but for a tight one on pairs and looser ones on triples. The bases are jun-cc-pV(n+d)Z for H, B to F and Al to Cl, cc-pwCVnZ for the d block, and aug-cc-pwCVnZ less its highest diffuse shell for the heavier p block, with core potentials from Cu on. The d block's outer cores and the heavier p block's d shells are correlated, and other cores are frozen. On 14 small reactions of ours, the local approximation was 0.014 eV (0.6% of their mean size) from canonical CCSD(T) on average, and at most 0.04 eV (3%), and bound every complex a little too weakly.", "charges_and_bond_orders": "Charges, Wiberg's bond orders (both in intrinsic atomic orbitals) and frontier levels are ωB97M-V's in SMD. Atoms are numbered by their lines in that point's own structure, and angles are in degrees.", "free_energies": "A free energy adds to each method's energy the zero-point and thermal terms of a rigid rotor and harmonic oscillator, with Grimme's free-rotor entropy for soft modes, at 1 mol/L. Each state is the lowest arrangement that was found for it, with no symmetry number or entropy of conformers, so values are for one bond. Changes of conformer and of hydrogen bonds, the moves of protons away from an intermediate's centre or within the reactants' and products' complexes, and a metal's uptake of water are all taken to be fast.", "barriers_and_rates": "The barrier is the largest rise in free energy along the path, from the separate reactants, their complex, or any intermediate that is reached before that rise's top. B3LYP-D4, with estimated thermal terms, judges which minima off the path are so reached. But where such a minimum seemed deep enough to raise the barrier, and its way in lay within about 30 kJ/mol of that top, ωB97M-V at 25 °C settles it for all methods. Every method's barrier is along the path that is lowest by ωB97M-V, which needn't be its own lowest. Rates are Eyring's, with no tunnelling or recrossing. The continuum is that of pure water at 25 °C at every temperature, which is a rough stand-in for a hot or concentrated bath, and its own entropy is counted in the energy. Bringing molecules together costs a gas's entropy here, so a barrier from the separate reactants probably grows too fast with temperature, by roughly 15 kJ/mol in 100 K, and these rates give no reliable activation energy."}, "known_errors": "These calculations missed their check against measurements, in every method. On 31 measured rates of molecules in water, ωB97M-V's barriers are 13 kJ/mol (17%) off on average, which is over a hundredfold in rate. It orders 49 of 53 clearly different pairs of molecules' rates rightly, but its differences are about as far off as the measured ones are large. Against 19 etch rates of Si, Ge and their compounds, each taken as one site's barrier, it's 27 kJ/mol (30%) off, and orders only 16 of 21 clear pairs rightly, so it doesn't predict selectivities. Its 22 activation energies are 30 kJ/mol (51%) too low on average. No molecule tested an oxidation, fluoride's attack on Si, or any bond of Si or Ge but Si–O, and nothing tested HfO₂, ZrO₂, a low-k film or any III–V compound but AlN. For metals, ωB97M-V's barriers are 15 kJ/mol (29%) too low on average for eight exchanges on dissolved Al and Ga. Against nine etch rates of metals' oxides they are 44 (54%) too low, and order only 8 of 14 clear pairs rightly. In our own tests, three new searches in place of the one, with an earlier and less thorough way of following them up, moved 102 barriers by 4 kJ/mol (6%) on average, 13 of them by over 10, and by at most 26. Converging and vibrating the structures again in a triple-zeta basis on every atom moved 21 smaller cases' barriers by 1.2 kJ/mol (1.4%) on average, and by at most 4. The forces leave out the grid's response. Adding it, on a finer grid, moved 34 structures' free energies by 0.3 kJ/mol on average (0.4% of a typical barrier), and by at most 3.", "separate_reactants": {"about": "The zero of every level is the cluster alone at 1 mol/L, and the etchant together with its waters at 1 mol/L, each in the continuum. Its metal has taken up no more water there, so the other levels include any that it then binds.", "cluster": {"centre": "Hf6", "centre's_charge": 1.6, "centre's_neighbours": [{"atoms": "Hf6–N5", "group": "NH(Hf), which leaves", "length_ang": 2.068, "bond_order": 0.91, "charge": -1.07, "hydrogen_bonds_accepted": 0}, {"atoms": "Hf6–N7", "group": "NH₂", "length_ang": 2.078, "bond_order": 0.91, "charge": -1.01, "hydrogen_bonds_accepted": 0, "angle_from_the_leaving_atom": 111}, {"atoms": "Hf6–N8", "group": "NH₂", "length_ang": 2.075, "bond_order": 0.92, "charge": -1.01, "hydrogen_bonds_accepted": 0, "angle_from_the_leaving_atom": 110}, {"atoms": "Hf6–N9", "group": "NH₂", "length_ang": 2.07, "bond_order": 0.95, "charge": -1.0, "hydrogen_bonds_accepted": 0, "angle_from_the_leaving_atom": 111}], "highest_filled_eV": -8.891, "lowest_empty_eV": 0.683}, "etchant_with_its_waters": {"molecules": "F⁻ + 3 H₂O", "highest_filled_eV": -11.043, "imaginary_modes_counted_as_real_per_cm": ["44i"]}}, "mechanism": "binding first: the metal takes a new group, beside its waters or in place of one, and the bond breaks afterwards", "lowest_path_found": [{"point": "the reactants' complex", "molecules": "Hf₂H₁₉N₇O₃ + F⁻", "free_energy_at_25_C_kJ_per_mol": {"ωB97M-V": -250.1, "PBE0-D3(BJ)": -235.3, "r²SCAN-D4": -255.7, "LC-ωPBE-D3(BJ)": -264.4, "ωB97M-V in C-PCM": -230.9}, "energy_without_thermal_terms_by_ωB97M-V_kJ_per_mol": -382.2, "centre": "Hf6", "centre's_charge": 1.55, "centre's_neighbours": [{"atoms": "Hf6–N5", "group": "NH₂(Hf), which leaves", "length_ang": 2.288, "bond_order": 0.47, "charge": -0.97, "hydrogen_bonds_accepted": 0}, {"atoms": "Hf6–N7", "group": "NH₃", "length_ang": 2.346, "bond_order": 0.39, "charge": -0.81, "hydrogen_bonds_accepted": 0, "angle_from_the_leaving_atom": 159}, {"atoms": "Hf6–N8", "group": "NH₃", "length_ang": 2.512, "bond_order": 0.25, "charge": -0.83, "hydrogen_bonds_accepted": 0, "angle_from_the_leaving_atom": 84}, {"atoms": "Hf6–N9", "group": "NH₃", "length_ang": 2.383, "bond_order": 0.34, "charge": -0.83, "hydrogen_bonds_accepted": 0, "angle_from_the_leaving_atom": 83}, {"atoms": "Hf6–O11", "group": "O", "length_ang": 1.878, "bond_order": 1.49, "charge": -1.03, "hydrogen_bonds_accepted": 0, "angle_from_the_leaving_atom": 103}, {"atoms": "Hf6–O12", "group": "OH", "length_ang": 2.037, "bond_order": 0.81, "charge": -0.91, "hydrogen_bonds_accepted": 0, "angle_from_the_leaving_atom": 92}]}, {"point": "saddle 1", "what": "Between the two ends of its descents, Hf6–F10 forms.", "unstable_mode_per_cm": "58i", "that_mode_mostly_changes": ["Hf6–F10"], "free_energy_at_25_C_kJ_per_mol": {"ωB97M-V": -236.3, "PBE0-D3(BJ)": -219.7, "r²SCAN-D4": -242.7, "LC-ωPBE-D3(BJ)": -249.0, "ωB97M-V in C-PCM": -221.7}, "energy_without_thermal_terms_by_ωB97M-V_kJ_per_mol": -363.4, "centre": "Hf6", "centre's_charge": 1.55, "centre's_neighbours": [{"atoms": "Hf6–N5", "group": "NH₂(Hf), which leaves", "length_ang": 2.246, "bond_order": 0.53, "charge": -0.96, "hydrogen_bonds_accepted": 0}, {"atoms": "Hf6–N7", "group": "NH₃", "length_ang": 2.381, "bond_order": 0.36, "charge": -0.79, "hydrogen_bonds_accepted": 0, "angle_from_the_leaving_atom": 156}, {"atoms": "Hf6–N8", "group": "NH₂", "length_ang": 2.092, "bond_order": 0.9, "charge": -1.01, "hydrogen_bonds_accepted": 0, "angle_from_the_leaving_atom": 98}, {"atoms": "Hf6–N9", "group": "NH₃", "length_ang": 2.326, "bond_order": 0.38, "charge": -0.84, "hydrogen_bonds_accepted": 0, "angle_from_the_leaving_atom": 82}, {"atoms": "Hf6–F10", "group": "F", "length_ang": 3.401, "bond_order": 0.04, "charge": -0.83, "hydrogen_bonds_accepted": 2, "angle_from_the_leaving_atom": 63}, {"atoms": "Hf6–O11", "group": "O", "length_ang": 1.851, "bond_order": 1.58, "charge": -0.99, "hydrogen_bonds_accepted": 0, "angle_from_the_leaving_atom": 102}]}, {"point": "intermediate 1", "what": "an intermediate with the bond whole, and a new group other than water on the metal", "molecules": "Hf₂H₁₉N₇O₃F⁻", "free_energy_at_25_C_kJ_per_mol": {"ωB97M-V": -328.4, "PBE0-D3(BJ)": -300.7, "r²SCAN-D4": -329.7, "LC-ωPBE-D3(BJ)": -337.1, "ωB97M-V in C-PCM": -318.7}, "energy_without_thermal_terms_by_ωB97M-V_kJ_per_mol": -453.5, "centre": "Hf6", "centre's_charge": 1.53, "centre's_neighbours": [{"atoms": "Hf6–N5", "group": "NH₂(Hf), which leaves", "length_ang": 2.29, "bond_order": 0.46, "charge": -0.98, "hydrogen_bonds_accepted": 0}, {"atoms": "Hf6–N7", "group": "NH₃", "length_ang": 2.541, "bond_order": 0.23, "charge": -0.82, "hydrogen_bonds_accepted": 0, "angle_from_the_leaving_atom": 81}, {"atoms": "Hf6–N8", "group": "NH₂", "length_ang": 2.122, "bond_order": 0.84, "charge": -1.02, "hydrogen_bonds_accepted": 0, "angle_from_the_leaving_atom": 97}, {"atoms": "Hf6–N9", "group": "NH₃", "length_ang": 2.407, "bond_order": 0.32, "charge": -0.81, "hydrogen_bonds_accepted": 0, "angle_from_the_leaving_atom": 79}, {"atoms": "Hf6–F10", "group": "F", "length_ang": 2.061, "bond_order": 0.57, "charge": -0.64, "hydrogen_bonds_accepted": 0, "angle_from_the_leaving_atom": 154}, {"atoms": "Hf6–O11", "group": "O", "length_ang": 1.894, "bond_order": 1.39, "charge": -1.01, "hydrogen_bonds_accepted": 1, "angle_from_the_leaving_atom": 98}], "imaginary_modes_counted_as_real_per_cm": ["10i"]}, {"point": "saddle 2", "what": "Between the two ends of its descents, H22 moves from N7 to O13.", "unstable_mode_per_cm": "992i", "that_mode_mostly_changes": ["N7–H22", "O13–H22"], "free_energy_at_25_C_kJ_per_mol": {"ωB97M-V": -296.8, "PBE0-D3(BJ)": -277.4, "r²SCAN-D4": -308.8, "LC-ωPBE-D3(BJ)": -311.8, "ωB97M-V in C-PCM": -272.5}, "energy_without_thermal_terms_by_ωB97M-V_kJ_per_mol": -418.4, "centre": "Hf6", "centre's_charge": 1.51, "centre's_neighbours": [{"atoms": "Hf6–N5", "group": "NH₂(Hf), which leaves", "length_ang": 2.369, "bond_order": 0.38, "charge": -0.97, "hydrogen_bonds_accepted": 0}, {"atoms": "Hf6–N7", "group": "NH₂", "length_ang": 2.278, "bond_order": 0.48, "charge": -0.96, "hydrogen_bonds_accepted": 1, "angle_from_the_leaving_atom": 85}, {"atoms": "Hf6–N8", "group": "NH₂", "length_ang": 2.143, "bond_order": 0.8, "charge": -1.04, "hydrogen_bonds_accepted": 0, "angle_from_the_leaving_atom": 163}, {"atoms": "Hf6–N9", "group": "NH₃", "length_ang": 2.536, "bond_order": 0.23, "charge": -0.82, "hydrogen_bonds_accepted": 0, "angle_from_the_leaving_atom": 81}, {"atoms": "Hf6–F10", "group": "F", "length_ang": 2.081, "bond_order": 0.54, "charge": -0.66, "hydrogen_bonds_accepted": 0, "angle_from_the_leaving_atom": 81}, {"atoms": "Hf6–O11", "group": "O", "length_ang": 1.896, "bond_order": 1.39, "charge": -1.04, "hydrogen_bonds_accepted": 1, "angle_from_the_leaving_atom": 97}], "other_changing_bonds": [{"atoms": "N7–H22", "length_ang": 1.369, "bond_order": 0.38}, {"atoms": "O13–H22", "length_ang": 1.168, "bond_order": 0.47}], "other_imaginary_modes_counted_as_real_per_cm": ["58i"]}, {"point": "intermediate 2", "what": "an intermediate with the bond whole, and a new group other than water on the metal", "molecules": "Hf₂H₁₉N₇O₃F⁻", "free_energy_at_25_C_kJ_per_mol": {"ωB97M-V": -308.6, "PBE0-D3(BJ)": -282.4, "r²SCAN-D4": -308.9, "LC-ωPBE-D3(BJ)": -319.2, "ωB97M-V in C-PCM": -298.1}, "energy_without_thermal_terms_by_ωB97M-V_kJ_per_mol": -430.8, "centre": "Hf6", "centre's_charge": 1.49, "centre's_neighbours": [{"atoms": "Hf6–N5", "group": "NH₂(Hf), which leaves", "length_ang": 2.384, "bond_order": 0.36, "charge": -0.96, "hydrogen_bonds_accepted": 0}, {"atoms": "Hf6–N7", "group": "NH₃", "length_ang": 2.545, "bond_order": 0.23, "charge": -0.82, "hydrogen_bonds_accepted": 0, "angle_from_the_leaving_atom": 80}, {"atoms": "Hf6–N8", "group": "NH₂", "length_ang": 2.196, "bond_order": 0.63, "charge": -1.06, "hydrogen_bonds_accepted": 1, "angle_from_the_leaving_atom": 83}, {"atoms": "Hf6–N9", "group": "NH₂", "length_ang": 2.153, "bond_order": 0.78, "charge": -1.05, "hydrogen_bonds_accepted": 0, "angle_from_the_leaving_atom": 159}, {"atoms": "Hf6–F10", "group": "F", "length_ang": 2.101, "bond_order": 0.51, "charge": -0.67, "hydrogen_bonds_accepted": 0, "angle_from_the_leaving_atom": 77}, {"atoms": "Hf6–O11", "group": "O", "length_ang": 1.905, "bond_order": 1.35, "charge": -1.04, "hydrogen_bonds_accepted": 1, "angle_from_the_leaving_atom": 102}], "imaginary_modes_counted_as_real_per_cm": ["16i"]}, {"point": "saddle 3", "what": "Between the two ends of its descents, Hf6–N5 breaks.", "unstable_mode_per_cm": "56i", "that_mode_mostly_changes": ["N5–Hf6"], "free_energy_at_25_C_kJ_per_mol": {"ωB97M-V": -272.4, "PBE0-D3(BJ)": -250.7, "r²SCAN-D4": -279.1, "LC-ωPBE-D3(BJ)": -279.8, "ωB97M-V in C-PCM": -250.7}, "energy_without_thermal_terms_by_ωB97M-V_kJ_per_mol": -396.7, "centre": "Hf6", "centre's_charge": 1.52, "centre's_neighbours": [{"atoms": "Hf6–N5", "group": "NH₂(Hf), which leaves", "length_ang": 3.455, "bond_order": 0.05, "charge": -0.99, "hydrogen_bonds_accepted": 0}, {"atoms": "Hf6–N7", "group": "NH₃", "length_ang": 2.383, "bond_order": 0.33, "charge": -0.8, "hydrogen_bonds_accepted": 0, "angle_from_the_leaving_atom": 64}, {"atoms": "Hf6–N8", "group": "NH₂", "length_ang": 2.16, "bond_order": 0.7, "charge": -1.04, "hydrogen_bonds_accepted": 1, "angle_from_the_leaving_atom": 81}, {"atoms": "Hf6–N9", "group": "NH₂", "length_ang": 2.122, "bond_order": 0.82, "charge": -1.05, "hydrogen_bonds_accepted": 0, "angle_from_the_leaving_atom": 71}, {"atoms": "Hf6–F10", "group": "F", "length_ang": 2.098, "bond_order": 0.49, "charge": -0.63, "hydrogen_bonds_accepted": 1, "angle_from_the_leaving_atom": 85}, {"atoms": "Hf6–O11", "group": "O", "length_ang": 1.874, "bond_order": 1.48, "charge": -1.05, "hydrogen_bonds_accepted": 0, "angle_from_the_leaving_atom": 167}]}, {"point": "the products' complex", "molecules": "HfH₁₀N₃O₂F + HfH₉N₄O⁻", "free_energy_at_25_C_kJ_per_mol": {"ωB97M-V": -283.3, "PBE0-D3(BJ)": -266.1, "r²SCAN-D4": -293.7, "LC-ωPBE-D3(BJ)": -291.2, "ωB97M-V in C-PCM": -271.0}, "energy_without_thermal_terms_by_ωB97M-V_kJ_per_mol": -402.0, "centre": "Hf6", "centre's_charge": 1.58, "centre's_neighbours": [{"atoms": "Hf6–N5", "group": "NH₂(Hf), which leaves", "length_ang": 4.24, "bond_order": 0, "charge": -1.02, "hydrogen_bonds_accepted": 1}, {"atoms": "Hf6–N7", "group": "NH₃", "length_ang": 2.362, "bond_order": 0.36, "charge": -0.81, "hydrogen_bonds_accepted": 0}, {"atoms": "Hf6–N8", "group": "NH₃", "length_ang": 2.594, "bond_order": 0.22, "charge": -0.83, "hydrogen_bonds_accepted": 0}, {"atoms": "Hf6–N9", "group": "NH₃", "length_ang": 2.444, "bond_order": 0.3, "charge": -0.81, "hydrogen_bonds_accepted": 0}, {"atoms": "Hf6–F10", "group": "F", "length_ang": 2.033, "bond_order": 0.61, "charge": -0.62, "hydrogen_bonds_accepted": 0}, {"atoms": "Hf6–O11", "group": "O", "length_ang": 1.879, "bond_order": 1.43, "charge": -1.01, "hydrogen_bonds_accepted": 1}, {"atoms": "Hf6–O12", "group": "OH", "length_ang": 2.019, "bond_order": 0.84, "charge": -0.93, "hydrogen_bonds_accepted": 0}], "imaginary_modes_counted_as_real_per_cm": ["24i", "8i"]}], "barrier": {"at_25_C_kJ_per_mol": {"ωB97M-V": 56.0, "PBE0-D3(BJ)": 50.0, "r²SCAN-D4": 50.6, "LC-ωPBE-D3(BJ)": 57.2, "ωB97M-V in C-PCM": 68.0}, "range_over_the_methods_kJ_per_mol": 18.0, "that_range_as_percent_of_ωB97M-V's_barrier": 32, "by_ωB97M-V_it_runs": "from intermediate 1 to saddle 3", "its_parts_by_ωB97M-V_kJ_per_mol": {"energy_in_a_vacuum": 46.7, "the_continuum": 10.0, "zero_point_energy": -2.4, "thermal_enthalpy": -0.9, "minus_T_times_entropy": 2.5}, "the_same_rise_by_the_structures'_B3LYP-D4_kJ_per_mol": 43.9}, "rates": [{"celsius": 25, "barrier_by_ωB97M-V_kJ_per_mol": 56.0, "log10_of_the_rate_per_second_with_1_mol_per_L_of_etchant": {"ωB97M-V": 3.0, "PBE0-D3(BJ)": 4.0, "r²SCAN-D4": 3.9, "LC-ωPBE-D3(BJ)": 2.8, "ωB97M-V in C-PCM": 0.9}}, {"celsius": 80, "barrier_by_ωB97M-V_kJ_per_mol": 56.5, "log10_of_the_rate_per_second_with_1_mol_per_L_of_etchant": {"ωB97M-V": 4.5, "PBE0-D3(BJ)": 5.4, "r²SCAN-D4": 5.3, "LC-ωPBE-D3(BJ)": 4.3, "ωB97M-V in C-PCM": 2.7}}], "another_path": {"mechanism": "binding first: the metal takes a new group, beside its waters or in place of one, and the bond breaks afterwards", "points": ["the reactants' complex", "saddle 1", "intermediate 1", {"point": "held point 1", "what": "No lower saddle was found for this part, in which Hf6–N5 breaks. In its place this is the structure relaxed with N5–Hf6 held apart, from which DFT falls to the bonded side when it's let go.", "force_left_on_that_bond_eV_per_ang": 0.06, "free_energy_at_25_C_kJ_per_mol": {"ωB97M-V": -259.4, "PBE0-D3(BJ)": -244.4, "r²SCAN-D4": -275.7, "LC-ωPBE-D3(BJ)": -269.2, "ωB97M-V in C-PCM": -226.9}, "energy_without_thermal_terms_by_ωB97M-V_kJ_per_mol": -380.3, "centre": "Hf6", "centre's_charge": 1.58, "centre's_neighbours": [{"atoms": "Hf6–N5", "group": "NH₂(Hf), which leaves", "length_ang": 3.838, "bond_order": 0.04, "charge": -1.03, "hydrogen_bonds_accepted": 0}, {"atoms": "Hf6–N7", "group": "NH₃", "length_ang": 2.364, "bond_order": 0.36, "charge": -0.83, "hydrogen_bonds_accepted": 0, "angle_from_the_leaving_atom": 79}, {"atoms": "Hf6–N8", "group": "NH₃", "length_ang": 2.331, "bond_order": 0.39, "charge": -0.83, "hydrogen_bonds_accepted": 0, "angle_from_the_leaving_atom": 86}, {"atoms": "Hf6–N9", "group": "NH₂", "length_ang": 2.101, "bond_order": 0.87, "charge": -1.02, "hydrogen_bonds_accepted": 0, "angle_from_the_leaving_atom": 69}, {"atoms": "Hf6–F10", "group": "F", "length_ang": 2.042, "bond_order": 0.59, "charge": -0.63, "hydrogen_bonds_accepted": 0, "angle_from_the_leaving_atom": 71}, {"atoms": "Hf6–O11", "group": "O", "length_ang": 1.855, "bond_order": 1.55, "charge": -1.01, "hydrogen_bonds_accepted": 0, "angle_from_the_leaving_atom": 172}]}, "the products' complex"], "barrier_at_25_C_kJ_per_mol": {"ωB97M-V": 68.9, "PBE0-D3(BJ)": 56.3, "r²SCAN-D4": 54.0, "LC-ωPBE-D3(BJ)": 67.8, "ωB97M-V in C-PCM": 91.9}}, "net_reaction": {"about": "That bond's reaction with the neutral reagent, between separate molecules in the continuum with no explicit water, each at 1 mol/L but for water, which is pure. Against eight measured equilibria, ωB97M-V's net reactions are 28 kJ/mol (109%) too favourable for the four in which HF replaces a borate's OH, and 6 (47%) off on average for the rest. Against the NBS tables (Wagman et al., J. Phys. Chem. Ref. Data 11, Suppl. 2, 1982), ωB97M-V in SMD hydrates a lone HF 14 kJ/mol (43%) too weakly, and a water 4 kJ/mol (16%) too strongly, which by itself makes the side with HF too high.", "smiles": "F + [NH2][Hf]([NH2])([NH2])[NH][Hf]([NH2])([NH2])[NH2] >> [NH2][Hf]([NH2])([NH2])[F] + [NH2][Hf]([NH2])([NH2])[NH2]", "free_energy_at_25_C_kJ_per_mol": {"ωB97M-V": -117.2, "PBE0-D3(BJ)": -113.2, "r²SCAN-D4": -119.0, "LC-ωPBE-D3(BJ)": -120.9, "CCSD(T)": -110.4, "ωB97M-V in C-PCM": -110.5}, "energy_without_thermal_terms_by_ωB97M-V_kJ_per_mol": -106.4}, "other_saddles_or_held_points": {"about": "These are the structures' own B3LYP-D4 energies, with no thermal terms, above the reactants' complex. None is on the paths above.", "list": [{"between": ["the products' complex", "an intermediate with the bond whole, and a new group other than water on the metal"], "is_a_saddle": true, "energy_kJ_per_mol": 11.7, "changing_bonds_ang": ["N–Hf 3.25"]}, {"between": ["intermediate 1", "an intermediate with the bond whole, and a new group other than water on the metal"], "is_a_saddle": true, "energy_kJ_per_mol": 18.0, "changing_bonds_ang": ["N–H 1.31", "N–H 1.31"]}, {"between": ["the reactants' complex", "an intermediate with the bond whole, and a new group other than water on the metal"], "is_a_saddle": true, "energy_kJ_per_mol": 23.6, "changing_bonds_ang": ["Hf–F 3.02"]}]}, "starts_in_the_search": 10773, "doubts": ["Some of these results are doubtful; see the notes after them."], "series": ["M(NH₂)₃–NHM(NH₂)₃, in which what changes is the element M", "Hf(NH₂)₃–NHHf(NH₂)₃ with each etchant"], "structures_ang": {"the separate cluster": ["N -1.636 -1.747 -0.387", "Hf -1.432 -0.371 1.144", "N -0.614 -1.346 2.783", "N -3.282 0.423 1.657", "N -0.098 1.051 0.463", "Hf 1.358 0.716 -0.966", "N 2.168 -1.188 -0.769", "N 0.540 0.934 -2.861", "N 2.884 2.105 -0.796", "H -1.476 -2.754 -0.355", "H -1.847 -1.484 -1.351", "H 0.381 -1.440 2.992", "H -1.143 -1.744 3.560", "H -3.407 1.201 2.308", "H -4.195 0.182 1.270", "H -0.136 1.984 0.888", "H 3.156 -1.442 -0.781", "H 1.620 -2.030 -0.587", "H 0.810 0.411 -3.695", "H -0.271 1.509 -3.093", "H 3.250 2.737 -1.508", "H 3.370 2.293 0.083"], "the reactants' complex": ["N 2.017 1.332 3.582", "Hf 1.036 0.258 2.065", "N -0.248 -1.352 2.613", "N -0.972 1.562 2.888", "N 0.411 1.326 0.174", "Hf -0.961 0.190 -1.263", "N -1.599 -1.353 -2.910", "N 0.762 -1.629 -1.082", "N 0.690 0.790 -2.874", "F 0.148 -0.922 -4.952", "O -2.183 1.504 -1.817", "O -1.920 -0.723 0.285", "O 2.442 -0.706 1.261", "H 3.011 1.305 3.812", "H 1.553 1.925 4.271", "H -0.978 -1.264 -3.752", "H 0.035 -2.332 2.566", "H -1.807 1.333 2.344", "H -0.860 2.578 2.833", "H 1.263 1.602 -0.323", "H -2.561 -1.203 -3.225", "H -1.546 -2.326 -2.597", "H 0.328 -2.511 -0.797", "H 1.455 -1.399 -0.350", "H 1.654 0.664 -2.556", "H 0.610 1.768 -3.162", "H -1.198 1.352 3.864", "H 0.570 0.202 -3.731", "H 1.282 -1.832 -1.938", "H -1.402 -1.069 1.051", "H -0.064 2.209 0.387", "H -0.970 -1.280 3.331"], "saddle 1": ["N -2.552 -0.863 -2.164", "Hf -0.305 -1.646 -1.264", "N -1.530 -2.974 -0.147", "N 0.474 0.271 -2.524", "N -0.749 0.110 0.186", "Hf 0.375 0.707 2.037", "N 2.191 1.616 3.282", "N -0.813 2.336 2.595", "N 2.204 0.332 0.650", "F 1.155 2.373 -0.824", "O -0.024 -0.678 3.198", "O -0.247 -2.592 -3.135", "O 1.414 -2.131 -0.632", "H -3.158 -0.480 -1.434", "H -2.478 -0.135 -2.880", "H 2.964 0.960 3.425", "H -2.548 -3.039 -0.188", "H -0.211 0.609 -3.205", "H 0.747 1.088 -1.938", "H -1.714 -0.037 0.497", "H 2.594 2.446 2.836", "H 1.881 1.911 4.212", "H -1.212 -3.623 0.573", "H -1.457 2.382 3.385", "H 2.069 -0.572 0.151", "H 3.158 0.368 1.013", "H 1.297 0.004 -3.071", "H 2.069 1.103 -0.036", "H -0.805 3.253 2.144", "H -3.074 -1.630 -2.596", "H -0.773 0.980 -0.355", "H -0.943 -2.451 -3.789"], "intermediate 1": ["N 2.516 -1.248 0.746", "Hf 0.427 -0.564 1.791", "N 1.290 -0.913 3.716", "N 1.850 1.514 2.063", "N 0.160 0.288 -0.366", "Hf -1.889 0.632 -1.326", "N -0.628 -0.164 -3.384", "N -1.438 2.511 -2.204", "N -1.970 -1.735 -0.900", "F -3.483 0.095 -2.519", "O -2.798 1.216 0.229", "O -1.160 0.626 2.358", "O -0.345 -2.267 1.450", "H 3.127 -0.475 0.471", "H 3.064 -1.835 1.380", "H -0.431 -1.168 -3.404", "H 1.881 -0.282 4.258", "H 1.591 1.977 2.938", "H 1.727 2.214 1.327", "H 0.690 -0.321 -0.996", "H 0.274 0.305 -3.495", "H -1.163 0.037 -4.232", "H 1.229 -1.789 4.237", "H -1.673 3.424 -1.814", "H -1.403 -1.998 -0.067", "H -2.932 -2.031 -0.715", "H 2.856 1.337 2.123", "H -1.646 -2.311 -1.681", "H -0.932 2.672 -3.076", "H 2.360 -1.803 -0.099", "H 0.642 1.190 -0.439", "H -1.791 0.865 1.631"], "saddle 2": ["N 2.033 0.816 0.297", "Hf 1.235 -1.463 -0.300", "N 1.914 -1.610 2.050", "N 3.593 -1.486 -0.749", "N -0.735 -0.921 0.625", "Hf -1.724 1.228 0.501", "N -0.810 1.289 -1.584", "N -3.105 2.833 0.164", "N -3.433 -0.079 -0.839", "F -2.791 0.458 2.113", "O -0.329 2.167 1.378", "O 1.159 -3.352 -0.474", "O 0.648 -0.732 -2.046", "H 2.824 0.873 0.942", "H 2.311 1.334 -0.540", "H -0.222 2.118 -1.706", "H 1.633 -0.798 2.607", "H 4.164 -1.611 0.092", "H 3.838 -2.258 -1.375", "H -1.415 -1.569 0.214", "H -1.516 1.360 -2.322", "H -0.018 0.212 -1.875", "H 2.924 -1.710 2.186", "H -4.016 2.777 -0.295", "H -3.010 -0.749 -1.487", "H -4.065 -0.619 -0.242", "H 3.931 -0.630 -1.198", "H -4.027 0.530 -1.407", "H -2.959 3.809 0.425", "H 1.249 1.347 0.725", "H -0.769 -1.138 1.626", "H 1.487 -2.426 2.496"], "intermediate 2": ["N 3.287 -2.024 -1.356", "Hf 2.103 -0.394 -0.046", "N 0.759 -2.332 0.192", "N 0.640 -0.333 -2.050", "N 0.488 0.959 0.651", "Hf -1.721 0.351 1.309", "N -2.068 2.836 0.884", "N -2.055 0.248 -0.860", "N -3.742 0.578 2.017", "F -0.892 1.067 3.101", "O -1.553 -1.525 1.594", "O 2.996 -0.710 1.574", "O 3.253 1.000 -1.037", "H 4.259 -1.736 -1.499", "H 3.322 -2.951 -0.923", "H -3.022 3.042 0.578", "H 0.459 -2.764 -0.685", "H 0.877 0.434 -2.684", "H 0.597 -1.175 -2.629", "H -2.329 1.076 -1.393", "H -1.447 3.227 0.171", "H -1.913 3.388 1.731", "H 1.235 -3.065 0.724", "H 4.088 1.302 -0.654", "H -4.286 1.441 2.064", "H 0.825 1.511 1.445", "H -0.331 -0.148 -1.699", "H -4.329 -0.170 2.387", "H -2.605 -0.526 -1.241", "H 2.889 -2.158 -2.290", "H 0.328 1.636 -0.100", "H -0.113 -2.085 0.723"], "saddle 3": ["N 1.759 0.570 -0.580", "Hf 0.848 -1.499 0.525", "N 3.203 -1.645 1.072", "N 1.854 -2.491 -1.445", "N -0.865 -0.967 -0.603", "Hf -2.032 2.162 0.287", "N -2.765 0.336 1.632", "N -0.397 2.759 -0.993", "N -3.240 1.376 -1.271", "F -0.573 2.076 1.792", "O -3.029 3.664 0.797", "O 0.669 -0.325 2.209", "O 0.374 -3.203 1.188", "H 2.232 0.426 -1.476", "H 1.000 1.257 -0.760", "H -2.245 -0.451 1.226", "H 3.544 -2.610 1.095", "H 1.124 -2.954 -1.992", "H 2.313 -1.834 -2.082", "H 0.279 0.567 2.104", "H -2.521 0.387 2.623", "H -3.760 0.112 1.566", "H 3.378 -1.255 2.002", "H 0.327 3.400 -0.662", "H -4.104 1.802 -1.609", "H -1.669 -1.566 -0.793", "H 2.548 -3.211 -1.229", "H -3.120 0.495 -1.770", "H -0.523 2.941 -1.989", "H 2.437 1.050 0.018", "H -0.863 -0.231 -1.310", "H 3.818 -1.138 0.429"], "the products' complex": ["N -0.308 0.117 -2.453", "Hf 0.061 2.205 -2.077", "N -1.190 3.594 -3.068", "N -2.013 1.839 -0.704", "N 0.776 2.782 -0.115", "Hf 0.167 -0.950 1.803", "N 0.514 -1.868 -0.345", "N 2.273 -2.385 2.284", "N -0.737 -3.200 2.113", "F 0.176 -0.854 3.833", "O -1.502 -0.206 1.364", "O 1.497 0.495 1.333", "O 1.666 2.408 -3.064", "H 0.150 -0.379 -3.219", "H -1.242 -0.286 -2.356", "H 1.479 -2.166 -0.509", "H -0.943 4.190 -3.858", "H -2.328 2.688 -0.228", "H -1.865 1.121 0.030", "H 0.119 3.134 0.584", "H 0.301 -1.136 -1.061", "H -0.075 -2.673 -0.576", "H 3.041 -1.768 2.558", "H 2.618 -2.937 1.494", "H -1.061 -3.335 3.075", "H -0.077 -3.960 1.925", "H -2.806 1.524 -1.268", "H -1.548 -3.368 1.512", "H 2.142 -3.041 3.058", "H 1.257 1.304 0.791", "H 1.627 3.339 -0.022", "H -2.168 3.772 -2.837"], "held point 1": ["N 1.064 -3.335 -0.535", "Hf 0.825 -0.827 0.021", "N 3.252 -1.316 -0.080", "N 1.183 -1.987 2.316", "N -1.247 -1.154 0.465", "Hf -2.363 2.353 -0.622", "N -1.031 1.706 -2.464", "N -0.227 3.058 -0.012", "N -2.835 2.024 1.398", "F -3.611 0.976 -1.467", "O -3.125 3.995 -1.032", "O 0.693 -0.434 -1.858", "O 1.212 0.863 0.883", "H 1.523 -3.484 -1.437", "H 1.585 -3.888 0.150", "H -1.619 1.401 -3.244", "H 3.784 -0.444 -0.139", "H 0.624 -1.490 3.014", "H 0.879 -2.963 2.346", "H 0.349 2.234 0.333", "H -0.445 2.463 -2.829", "H -0.381 0.904 -2.240", "H 3.517 -1.872 -0.897", "H -0.276 3.730 0.758", "H -3.300 2.677 2.030", "H -1.687 -1.066 1.382", "H 2.146 -1.973 2.660", "H -2.557 1.206 1.941", "H 0.309 3.512 -0.755", "H 0.139 -3.764 -0.608", "H -1.994 -1.290 -0.216", "H 3.612 -1.816 0.737"]}, "notes_on_the_results": {"doubts": ["Another path's highest level is nearly as low, and its barrier differs by over 10 kJ/mol. Which of the two is taken is uncertain."]}, "run_times": ["search by a learned potential (OrbMol-v2) plus a model of solvation (32 atoms): 1,018 s on 32 vCPUs (AMD EPYC).", "convergence of saddles, with the descents to their ends, by B3LYP-D4 in C-PCM water, in PySCF, 16 runs (32 atoms): 527 to 2,566 s each on 16 vCPUs (AMD EPYC, Intel Xeon).", "relaxation of the lowest candidates by B3LYP-D4 in C-PCM water, in PySCF, 8 runs (32 atoms): 175 to 1,094 s each on 16 vCPUs (AMD EPYC, Intel Xeon).", "search by a learned potential (OrbMol-v2) plus a model of solvation, 8 runs (10 to 32 atoms): 81 to 2,039 s each on 16 vCPUs (AMD EPYC, Intel Xeon).", "vibrations by B3LYP-D4 in C-PCM water, in PySCF, 9 runs (32 atoms): 1,001 to 1,729 s each on 32 vCPUs (AMD EPYC, Intel Xeon).", "def2-TZVPD single points in PySCF, in four functionals in SMD water, and in ωB97M-V also in C-PCM and a vacuum, 14 runs (32 atoms): 803 to 1,575 s each on 8 vCPUs (AMD EPYC, Intel Xeon).", "relaxation of the lowest candidates by B3LYP-D4 in C-PCM water, in PySCF (22 atoms): 542 s on 8 vCPUs (AMD EPYC).", "vibrations by B3LYP-D4 in C-PCM water, in PySCF (22 atoms): 564 s on 16 vCPUs (AMD EPYC).", "relaxation of the lowest candidates by B3LYP-D4 in C-PCM water, in PySCF, 4 runs (2 to 13 atoms): 12 to 235 s each on 4 vCPUs (AMD EPYC, Intel Xeon).", "vibrations by B3LYP-D4 in C-PCM water, in PySCF, 4 runs (2 to 13 atoms): 7 to 292 s each on 4 vCPUs (AMD EPYC, Intel Xeon).", "search by a learned potential (OrbMol-v2) plus a model of solvation (2 atoms): 11 s on 4 vCPUs (AMD EPYC).", "def2-TZVPD single points in PySCF, in four functionals in SMD water, and in ωB97M-V also in C-PCM and a vacuum, 5 runs (2 to 22 atoms): 11 to 666 s each on 4 vCPUs (AMD EPYC, Intel Xeon)."]}